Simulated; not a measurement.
{"formula": "C15H16ClCuN3O2", "space_group": "P-1", "property": "Bader charges", "method": {"name": "r²SCAN+rVV10, with Bader's analysis of the density", "program": "our DFT code", "known_error": "In our tests on over 100 crystals, our DFT code's and VASP's mean charges of an element differed by 0.01 e in the median, and by about 0.3 e at most, in perchlorates, where our DFT code's match a calculation with all the electrons."}, "notes": ["Sites are numbered by element in the order of the structure's list, and are given only where an element's atoms differ by 0.05 e or more.", "A Bader charge is not an oxidation state: in a salt it's usually smaller, and in an alloy it also counts how the atoms share the space.", "Our own script averages the atoms' charges, and gives any maximum of the density on a bond between two like atoms of a non-metal or metalloid to those atoms.", "The remaining notes are on the crystal's structure and ground state.", "r²SCAN binds monovalent Cu in oxides too weakly against divalent Cu and the metal, by about 0.1 eV for each Cu atom in our test against measurement. So it makes Cu₂O unstable against CuO and Cu, though the real one is stable. r²SCAN binds monovalent Cu in halides too weakly against divalent Cu and the metal, by 0.3 to 0.5 eV for each Cu atom in our tests against measurement. So it makes the real CuCl, CuBr and CuI unstable, and halides with less Cu too stable.", "Without a U, the gap in r²SCAN+rVV10 of a compound with moments on an open d shell can be several times too narrow.", "r²SCAN+rVV10 can choose the wrong magnetic order, or give one to a crystal that really has none."], "caution": "The crystal's structure or ground state is in some doubt; see the notes after the results.", "values": {"mean_charges_e": {"N": -0.98, "H": 0.1, "Cu": 1.12, "C": 0.22, "O": -1.19, "Cl": -0.68}, "charges_of_unlike_sites_e": {"N1": -1.31, "N2": -0.86, "N3": -0.78, "H1": 0.03, "H2": 0.09, "H3": 0.1, "H4": 0.11, "H5": 0.09, "H6": 0.09, "H7": 0.07, "H8": 0.05, "H9": 0.07, "H10": 0.07, "H11": 0.07, "H12": 0.62, "H13": 0.01, "H14": 0.05, "H15": 0.03, "H16": 0.09, "C1": -0.01, "C2": -0.02, "C3": 0.55, "C4": 0.0, "C5": 0.5, "C6": -0.02, "C7": 0.65, "C8": 1.36, "C9": -0.03, "C10": -0.03, "C11": -0.04, "C12": -0.04, "C13": 0.47, "C14": -0.05, "C15": -0.03}, "mean_basin_volumes_Å3": {"N": 12.2, "H": 5.9, "Cu": 10.9, "C": 10.0, "O": 14.9, "Cl": 33.4}}, "structure": {"cell": {"a": 7.043, "b": 9.269, "c": 11.142, "alpha": 85, "beta": 86.08, "gamma": 81.57}, "sites": [["N", "2i", 0.1696, 0.1282, 0.2366], ["N", "2i", 0.2211, 0.0446, 0.4572], ["N", "2i", 0.2574, 0.9719, 0.5658], ["H", "2i", 0.1333, 0.3962, 0.508], ["H", "2i", 0.1275, 0.3251, 0.9714], ["H", "2i", 0.1366, 0.5282, 0.1071], ["H", "2i", 0.1476, 0.0689, 0.066], ["H", "2i", 0.131, 0.2462, 0.6179], ["H", "2i", 0.163, 0.4683, 0.3242], ["H", "2i", 0.242, 0.8825, 0.792], ["H", "2i", 0.2455, 0.1248, 0.8542], ["H", "2i", 0.3517, 0.2921, 0.5536], ["H", "2i", 0.3201, 0.704, 0.965], ["H", "2i", 0.3808, 0.5452, 0.5502], ["H", "2i", 0.3893, 0.0475, 0.6774], ["H", "2i", 0.4407, -0.012, 0.8971], ["H", "2i", 0.4345, 0.4431, 0.93], ["H", "2i", 0.469, 0.1754, 0.8899], ["H", "2i", 0.4661, 0.3627, 0.7229], ["Cu", "2i", 0.2112, 0.9293, 0.322], ["C", "2i", 0.1408, 0.3037, 0.0677], ["C", "2i", 0.1439, 0.4151, 0.1426], ["C", "2i", 0.1532, 0.1609, 0.119], ["C", "2i", 0.1588, 0.3816, 0.2658], ["C", "2i", 0.1734, 0.236, 0.3113], ["C", "2i", 0.2028, 0.2864, 0.5344], ["C", "2i", 0.1982, 0.186, 0.4385], ["C", "2i", 0.2683, 0.8278, 0.5537], ["C", "2i", 0.2961, 0.7698, 0.777], ["C", "2i", 0.3135, 0.7251, 0.6598], ["C", "2i", 0.3387, 0.6685, 0.874], ["C", "2i", 0.372, 0.5777, 0.6415], ["C", "2i", 0.4017, 0.095, 0.8481], ["C", "2i", 0.4, 0.5222, 0.8544], ["C", "2i", 0.4166, 0.4764, 0.738], ["O", "2i", 0.2442, 0.7742, 0.455], ["O", "2i", 0.4716, 0.0953, 0.7254], ["Cl", "2i", 0.1313, 0.7975, 0.18]], "relaxed_in": "r²SCAN+rVV10", "starting_structure": "a measured one from the Crystallography Open Database"}, "ground_state": {"method": "r²SCAN+rVV10", "program": "our DFT code", "energy_above_hull_meV_per_atom": 223, "magnetic_order": "ferromagnetic", "kind_of_order_is_decided_in_this_method": false}, "notes_on_the_results": {"notes": ["The remaining notes are on the crystal's structure and ground state.", "The magnetic order is undecided, since the lowest states are too close to rank with confidence."]}, "run_times": {"this_property": ["Our DFT code, r²SCAN+rVV10 single point with Bader charges (76 atoms, 60 k-points, spin-polarised): 4.0 min on 16 vCPUs (Intel Xeon)."]}}